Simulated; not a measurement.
{"property": "core-level binding energies and their shifts (XPS)", "surface": "bare Si(111), with adatoms and rest atoms (2×2)", "species": "SiH2Cl2 (dichlorosilane), after a reaction on the surface. It is split into ClH2Si (bonded to the surface's Si) and Cl (bonded to the surface's Si). Within the adsorbate 1 Si–Cl bond opened.", "structure_from": "r²SCAN+rVV10 in our DFT code relaxed it, after a search with a learned potential. That search was for the whole adsorbate and met this product on the way, so other products may lie lower, and the barrier to it wasn't calculated. In that functional it lies at -2.10 eV from the clean slab and the free adsorbate.", "series": ["Core levels of the products of the adsorption of the chlorosilanes on bare Si(111), with adatoms and rest atoms (2×2), changing the number of Cl", "Core levels of the products of the adsorption of SiH2Cl2 on Si(111), changing how the surface is ended"], "slab": "The slab was cut from the bulk crystal, with 3 bilayers, adatoms on T4 sites and an H-capped back. The lowest bilayer and its H are held. Here its cell has 76 Si, 14 H and 2 Cl in all, on 1.54 nm², which makes 0.65 of the added species per nm². The (2×2) pattern is a model of the real face's larger 7×7 reconstruction.", "definition": "A binding energy is the energy that takes one electron out of that atom's core shell, with the other electrons relaxed and the nuclei held, as in the main line of an X-ray photoelectron spectrum (XPS). It counts from the clean face's vacuum level, with the substrate's own lines held where they are on the clean face, as spectra are aligned in practice. A measured spectrum counts from the sample's Fermi level, and so lies several eV lower, so it's the distances between the lines here, the substrate's included, that compare with one. A shift is this line less the other, so that a positive one is a higher binding energy. Its initial-state part is the change in the depth of the shell's Kohn–Sham level without a hole, and its final-state part is the rest, which is negative where the hole is better screened. Satellites, multiplets and vibrations are left out.", "method": "Plane-wave PAW DFT in VASP 6.6.1, in r²SCAN, HSE06 and PBEsol, all on that one structure, with a cutoff of 450 eV, real-space projectors, Gaussian smearing of 0.05 eV, a shifted 2×2 mesh, and the Coulomb kernel cut off across the vacuum. The PAW files are Si_GW, H and Cl_GW. Each energy is the difference of two self-consistent total energies, with and without the hole (ΔSCF). The hole is spherical and has no spin, and the rest of the core is frozen. The runs have no spin. The electron leaves the slab. Our own classical correction turns the thin slab, with a hole in every cell, into a thick solid with one hole. It treats the hole as a charge in a layered dielectric (after Komsa and Pasquarello, Phys. Rev. Lett. 110, 095505, 2013), whose permittivity is the slab's own answer to a field in r²SCAN. With a hole the bands' fillings are held, with few or no empty bands, so VASP's warnings of too few bands and of their order are expected. The energy is minimised until a step gains under 3 meV, or for at most 16 steps (twice, if those still gain over 30), in PBEsol from the ground state's orbitals, and then in each other functional from the last one's. That aims at the state which grows out of the ground state, though where the hole pulls an empty level down, electrons can drift into it. HSE06 took one point of that mesh, plus r²SCAN's change from there to the whole mesh. Charges are Bader's, from critic2, and count the hole's own. They're only a rough guide to a shift, since a hole makes its atom's basin swell, and the border between two atoms of one element moves easily. So a species' gain of Bader electrons overstates what the hole draws from the slab, most of all where its atom is bonded to the surface. A bond here is a distance within about 0.4 Å of the sum of two covalent radii. For H that is 0.3 Å, so a line's fragment may be named without an H that bridges to the surface.", "scale": "The calculation gives only differences, so each functional is made to match one measured line of each element, which no shift depends on: Si 2p3/2 at 107.1 eV in SiH4 gas (our estimate from the 107.3 eV that Ozaki et al., 2016 give for Si 2p, which we take for the doublet's centre); Cl 2p3/2 at 207.39 eV in HCl gas (as given by Beach, 1985).", "known_errors": "Our lab check was on bare and ended faces of Si, Ge, diamond and SiC, small organic molecules on Si and Ge, and bare III–V faces. r²SCAN missed 31 measured shifts between two lines of one element in one sample by 0.12 eV on average, or 25% of their mean size (HSE06 by 0.12 eV and PBEsol by 0.14 eV), and by 0.6 at most, and had the right sign in 24 of the 25 of 0.2 eV or more. It missed 6 distances between lines of unlike elements by 0.17 eV on average, or 0.06% (HSE06 by 0.16 eV and PBEsol by 0.24 eV), and by 0.3 at most. In a change of those from one species or surface to another it missed by 0.23 eV, or 25% of the changes' mean size. That met our own marks. It had no case like this one, with such a species on this sort of substrate, so these values' errors may be larger. On the molecules by which we chose the PAW files, r²SCAN's shifts differed on average from those of all-electron PySCF, whose whole core relaxes, by 0.18 eV for Si (7%; 6 molecules; 0.11 eV in the final-state part alone) and 0.09 eV for Cl (3%; 7 molecules; 0.03 eV in the final-state part alone). In tests on a few insulators and semiconductors, a line moved by 0.03 eV on average and 0.16 at most with the holes twice as far apart, at the same coverage (21 holes, in PBEsol); by 0.03 eV on average and 0.10 at most with a thicker slab (9 holes, in PBEsol); by 0.01 eV on average and 0.08 at most with a finer k-mesh (15 holes, in PBEsol); by 0.03 eV on average and 0.13 at most with a cutoff of 600 eV and exact projectors (9 holes, in r²SCAN). No shift of a surface species from a free molecule was checked against measurements, and such a one also has the error of the face's vacuum level. The lines are for this coverage, and include the field of the species in the other cells. In three PBEsol tests outside metals, a quarter of the coverage moved a line by 0.14 to 0.37 eV, or 14 to 27% of the species' change to the vacuum level. A line also depends on its structure: bonds 0.02 Å shorter moved one molecule's Hf 4f by 0.22 eV.", "substrate": {"about": "Its own lines are of a hole on one atom near the clean slab's middle, which is only 4 Å under its outermost atoms, moved by their initial-state shifts to the mean of that element's atoms there.", "binding_energy_eV": {"Si 2p3/2": {"r²SCAN": 104.08, "HSE06": 104.1, "PBEsol": 104.23}}, "electronic_permittivity_in_the_slab's_middle_in_r²SCAN": 13.9, "change_of_the_vacuum_level_from_the_clean_face's_in_r²SCAN_eV": 0.18}, "lines": [{"line": "Si 2p3/2", "atom": "Si1", "which_is": "Si in ClH2Si, bonded to 2 H and Cl, and to Si of the surface", "atoms_like_it_with_itself": 1, "bond_lengths_ang": {"H": [1.48, 1.48], "Cl": [2.07], "surface Si": [2.35]}, "height_over_the_clean_face's_outermost_heavy_atom_ang": 1.2, "binding_energy_eV": {"r²SCAN": 105.79, "HSE06": 105.79, "PBEsol": 105.71}, "shifts": [{"from": "the substrate's own line", "eV": {"r²SCAN": 1.71, "HSE06": 1.69, "PBEsol": 1.49}, "initial-state_part_in_r²SCAN_eV": 0.63, "final-state_part_in_r²SCAN_eV": 1.08}, {"from": "free SiH2Cl2's Si bonded to 2 H and 2 Cl", "eV": {"r²SCAN": -3.06, "HSE06": -3.09, "PBEsol": -3.02}, "initial-state_part_in_r²SCAN_eV": -0.76, "final-state_part_in_r²SCAN_eV": -2.3}], "in_r²SCAN": {"bader_charge_without_and_with_the_hole_e": [1.93, 1.03], "species'_gain_of_bader_electrons_with_the_hole": 0.75, "correction_for_the_hole's_images_already_included_eV": 2.07}}, {"line": "Cl 2p3/2", "atom": "Cl2", "which_is": "Cl, bonded to Si of the surface", "atoms_like_it_with_itself": 1, "bond_lengths_ang": {"surface Si": [2.07]}, "height_over_the_clean_face's_outermost_heavy_atom_ang": 2.3, "binding_energy_eV": {"r²SCAN": 203.76, "HSE06": 203.69, "PBEsol": 203.75}, "shifts": [{"from": "free SiH2Cl2's Cl bonded to Si", "eV": {"r²SCAN": -2.69, "HSE06": -2.74, "PBEsol": -2.71}, "initial-state_part_in_r²SCAN_eV": -0.3, "final-state_part_in_r²SCAN_eV": -2.39}], "in_r²SCAN": {"bader_charge_without_and_with_the_hole_e": [-0.75, -0.03], "species'_gain_of_bader_electrons_with_the_hole": 0.26, "correction_for_the_hole's_images_already_included_eV": 2.15}}, {"line": "Cl 2p3/2", "atom": "Cl3", "which_is": "Cl in ClH2Si, bonded to Si", "atoms_like_it_with_itself": 1, "bond_lengths_ang": {"Si": [2.07]}, "height_over_the_clean_face's_outermost_heavy_atom_ang": 2.0, "binding_energy_eV": {"r²SCAN": 204.45, "HSE06": 204.39, "PBEsol": 204.4}, "shifts": [{"from": "free SiH2Cl2's Cl bonded to Si", "eV": {"r²SCAN": -2.01, "HSE06": -2.05, "PBEsol": -2.06}, "initial-state_part_in_r²SCAN_eV": -0.12, "final-state_part_in_r²SCAN_eV": -1.89}], "in_r²SCAN": {"bader_charge_without_and_with_the_hole_e": [-0.77, -0.01], "species'_gain_of_bader_electrons_with_the_hole": 0.5, "correction_for_the_hole's_images_already_included_eV": 2.19}}, {"line": "Si 2p3/2", "atom": "Si4", "which_is": "surface Si bonded to 3 Si, and to Si of the species", "atoms_like_it_with_itself": 1, "bond_lengths_ang": {"Si": [2.34, 2.34, 2.34], "species Si": [2.35]}, "height_over_the_clean_face's_outermost_heavy_atom_ang": -1.1, "binding_energy_eV": {"r²SCAN": 104.13, "HSE06": 104.19, "PBEsol": 104.27}, "shifts": [{"from": "the substrate's own line", "eV": {"r²SCAN": 0.06, "HSE06": 0.08, "PBEsol": 0.04}, "initial-state_part_in_r²SCAN_eV": -0.13, "final-state_part_in_r²SCAN_eV": 0.19}], "in_r²SCAN": {"bader_charge_without_and_with_the_hole_e": [0.18, -1.59], "correction_for_the_hole's_images_already_included_eV": 1.86}}, {"line": "Si 2p3/2", "atom": "Si5", "which_is": "surface Si bonded to 3 Si, and to Cl of the species", "atoms_like_it_with_itself": 1, "bond_lengths_ang": {"Si": [2.46, 2.46, 2.46], "species Cl": [2.07]}, "height_over_the_clean_face's_outermost_heavy_atom_ang": 0.2, "binding_energy_eV": {"r²SCAN": 105.11, "HSE06": 105.17, "PBEsol": 105.15}, "shifts": [{"from": "the substrate's own line", "eV": {"r²SCAN": 1.04, "HSE06": 1.06, "PBEsol": 0.92}, "initial-state_part_in_r²SCAN_eV": 1.05, "final-state_part_in_r²SCAN_eV": -0.01}], "in_r²SCAN": {"bader_charge_without_and_with_the_hole_e": [0.72, -0.19], "correction_for_the_hole's_images_already_included_eV": 1.84}}], "agreement_of_the_functionals": {"shifts_whose_sign_they_agree_on": 5, "shifts_whose_sign_they_disagree_on": 0, "other_shifts_within_0.1_eV_of_zero_in_one_or_more": 1, "their_mean_span": "0.10 eV, or 5% of the shifts' mean size"}, "clean_face's_top_atoms'_binding_energies_in_r²SCAN_eV": ["Si bonded to 4 Si, 0.0 Å deep: 104.58", "Si bonded to 3 Si, 0.7 Å deep: 103.16", "Si bonded to 4 Si, 1.3 Å deep: 104.15", "Si bonded to 4 Si, 1.8 Å deep: 104.14"], "structure": {"about": "In Å, with z along the outward normal. The atoms with lines are numbered, and the rest of the species and the slab's nearest atoms follow.", "cell_ang": [[13.315, 0.0, 0.0], [-6.657, 11.531, 0.0], [0.0, 0.0, 23.0]], "atoms": ["Si1 0.00 0.00 0.00", "Cl2 -4.30 0.00 1.06", "Cl3 1.93 -0.01 0.75", "Si4 0.06 0.00 -2.35", "Si5 -4.36 0.00 -1.02", "H -0.69 -1.21 0.52", "H -0.67 1.22 0.52", "Si 2.28 0.00 -3.08", "Si -1.07 1.91 -3.07", "Si -1.07 -1.91 -3.07", "Si -3.38 1.76 -2.42", "Si -6.39 0.00 -2.42", "Si -3.38 -1.77 -2.42", "Si -4.37 0.00 -3.65"]}, "run_times": ["the ground state of a slab in VASP, in PBEsol and then r²SCAN, with its answer to a field (92 atoms): 880 s on 16 vCPUs (Intel Xeon).", "the ground state of a slab in VASP, in PBEsol and then r²SCAN and then HSE06 (92 atoms): 883 s on 16 vCPUs (AMD EPYC).", "a core hole of a slab in VASP, in PBEsol and then r²SCAN, 5 runs (92 atoms): 356 to 785 s each on 16 vCPUs (AMD EPYC, Intel Xeon).", "a core hole of a slab in VASP, in PBEsol and then r²SCAN and then HSE06, 5 runs (92 atoms): 550 to 664 s each on 16 vCPUs (AMD EPYC, Intel Xeon)."]}